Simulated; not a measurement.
{"formula": "NiS", "space_group": "P6_3/mmc", "property": "relaxed structure and ground state", "method": {"name": "HSEsol", "program": "dft", "in_general": "The crystal is relaxed with density functional theory in a plane-wave PAW code, using HSEsol, a hybrid of PBEsol with a quarter of exact exchange at short range, with spin. DFT starts from a learned potential's guess (PET-MAD or PET-OMat) where that lies near the starting structure, and from the starting structure too where the guess goes far. A few collinear magnetic orders are tried wherever a moment survives, and the relaxation keeps the starting symmetry unless such an order lowers it. All this is at 0 K, for perfectly ordered crystals, without zero-point energy, spin–orbit coupling, a Hubbard U or long-range dispersion forces. Here r²SCAN relaxes each crystal first and searches its magnetic orders. HSEsol then relaxes it again on a coarser k-mesh, and its energy is corrected to the usual mesh by the change that r²SCAN shows between the two. In HSE06, where we tested it, that leaves an error of about 2 meV per atom in an insulator, and up to 20 in a metal. Where both functionals give a crystal no moments and a gap of over 0.15 eV, and r²SCAN shows that the coarser mesh displaces its structure, that is corrected in the same way.", "caveats": ["Elemental Ni's magnetic order and energy are in doubt, since its d orbitals have several states. In our tests in HSE06, a ferromagnet of lower symmetry lay 0.05 eV per atom below the cubic one that was compared.", "HSEsol keeps HSE06's screening length, which HSE06's authors chose partly by its agreement with 13 solids' measured band gaps, and this crystal may have been among them."]}, "notes": ["Elemental Ni's magnetic order and energy are in doubt, since its d orbitals have several states. In our tests in HSE06, a ferromagnet of lower symmetry lay 0.05 eV per atom below the cubic one that was compared."], "caution": "Some of these results are doubtful; see the notes after them.", "structure": {"cell": {"a": 3.444, "c": 5.429}, "sites": [["Ni", "2a", 0, 0, 0], ["S", "2c", "1/3", "2/3", 0.25]], "relaxed_in": "HSEsol", "starting_structure": "a measured one from the Crystallography Open Database", "before_relaxation": {"space_group": "P6_3/mmc", "cell": {"a": 3.439, "c": 5.351}, "sites": [["Ni", "2a", 0, 0, 0], ["S", "2c", "1/3", "2/3", 0.25]]}}, "values": {"volume_Å3_per_atom": 13.94, "density_g_per_cm3": 5.4, "formation_energy_eV_per_atom": -0.777, "band_gap_eV": 1.92, "least_direct_gap_eV": 2.33, "magnetic_order": "antiferromagnetic", "net_spin_moment_μB_per_formula_unit": 0.0, "largest_atomic_spin_moment_μB": 1.41}, "measured": ["Measured at 300 K: a = 3.439 Å and c = 5.351 Å (Trahan et al., Physical Review B, 1970; COD 9009240). The relaxed volume is 1.8% larger."], "notes_on_the_results": {"notes": ["Relaxed NiS: space group P6_3/mmc, 4 atoms in the primitive cell, 13.94 Å³ per atom, 5.40 g/cm³", "Neighbours: Ni has 6 S at 2.41 Å and 2 Ni at 2.71 Å [NiS₆ octahedron]. S has 6 Ni at 2.41 Å.", "Formation energy: −0.777 eV per atom, from ferromagnetic fcc Ni (space group Fm-3m) and orthorhombic S₈ (space group Fddd).", "Magnetism: antiferromagnetic, with no net moment. Spins are opposed in all of the Ni–Ni pairs at 2.71 Å and in none at 3.44 Å. The spins form alternating (001) layers, 2.7 Å apart. The moments within atomic spheres, whose radii are about 0.4 of each atom's shortest bond and so grow with it, are Ni ±1.41 μB. r²SCAN searched the magnetic orders from 13 collinear starts, and its best with opposed spins was then relaxed in HSEsol, as were parallel spins. In HSEsol it lies 258 meV per Ni below them. In r²SCAN itself, the best order with opposed spins lies 272 meV per Ni below parallel spins.", "r²SCAN had relaxed the crystal to 14.04 Å³ per atom.", "In our tests HSE06 gave gaps of over 1 eV to several magnetic chalcogenides of V to Ni that may really be metals. So this one's gap may be false too, and its energy and structure are less sure than usual.", "Band gap (HSEsol): 1.92 eV, indirect, from A to a point near k = (0.25, 0, 0.4). The least direct gap is 2.33 eV, at a point near k = (0.21, 0, 0.44). On this structure r²SCAN's gap is 0.63 eV, and its least direct gap is 0.96 eV. Here k is in the reciprocal axes of the conventional cell."], "on_the_method": {"caveats": ["In our tests HSE06 gave gaps of over 1 eV to several magnetic chalcogenides of V to Ni that may really be metals. So this one's gap may be false too, and its energy and structure are less sure than usual."]}}, "run_times": {"this_calculation": ["r²SCAN single point, 22 runs: from 4 s (4 atoms, 700 k-points, light settings) to 17 s (4 atoms, 4,332 k-points, spin-polarised) on 4 vCPUs (AMD EPYC), summing to 2.8 min.", "r²SCAN relaxation, 2 runs (4 atoms, spin-polarised, 6 steps): 12 s (486 k-points) and 16 s (968 k-points) on 4 vCPUs (AMD EPYC).", "r²SCAN relaxation, 2 runs (spin-polarised): 10 s (8 atoms, 360 k-points, 6 steps) and 13 s (4 atoms, 4,693 k-points, 4 steps) on 16 vCPUs.", "HSEsol single point, 4 runs (4 atoms, 245 k-points, spin-polarised): 45 to 77 s each on 16 vCPUs, summing to 4.0 min.", "PBEsol+U single point, 4 runs (4 atoms, 75 k-points, spin-polarised): 4 to 8 s each on 4 vCPUs (AMD EPYC), summing to 28 s.", "PBEsol+U single point, 3 runs (4 atoms, 75 k-points, spin-polarised): 2 to 12 s each on 4 vCPUs (AMD EPYC), summing to 16 s.", "PBEsol+U search for the lowest filling of the orbitals (4 atoms, 75 k-points, spin-polarised, light settings): 38 s on 4 vCPUs (AMD EPYC).", "HSEsol relaxation, 2 runs (4 atoms, 245 k-points, spin-polarised): 94 s (4 steps) and 3.3 min (5 steps) on 16 vCPUs (Intel Xeon).", "r²SCAN single point with band energies, 3 runs (4 atoms, 847 k-points, spin-polarised): from 7 s (bands at 30 k-points) to 13 s (bands at 277 k-points) on 4 vCPUs (AMD EPYC), summing to 30 s.", "HSEsol single point with band energies (4 atoms, 144 k-points, bands at 7 k-points, spin-polarised): 27 s on 16 vCPUs (AMD EPYC).", "Together these used 2.9 vCPU-hours."]}}